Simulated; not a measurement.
{"formula": "Gd2SiO5", "space_group": "P2_1/c", "property": "orbital make-up of the electronic states", "method": {"name": "r²SCAN, with Löwdin's projections of the states", "program": "our DFT code", "known_error": "In our tests on 61 crystals, our DFT code and VASP agreed within 0.05 eV on a centre and 1 point on a share nine times in ten, but another choice of orbitals often changes a share by 10 to 60% of itself, and typically moves a centre by 0.1 eV, or by 0.3 for an early metal's d and 0.7 for a metal's p."}, "notes": ["Our DFT code projects the states on free atoms' orbitals, made orthogonal by Löwdin's method, and our own script averages over energy, so counts and shares are approximate.", "A shell's centre is the mean energy of the middle 80% of its filled states, over all its element's atoms, and its marks are the means around their 10% and 90% points. Its count includes its share of the bonds, so a formally empty shell has one too.", "What a shell has below the lowest energy that is counted, as in the 2s bands of N, O and F, is left out, so its count can be short.", "r²SCAN puts Gd's filled 4f states about 3 eV too high, and its empty ones too low.", "Energies are from the valence-band top, and states are counted down to −12 eV. A shell may have gaps between its marks, so its centre is a mean and needn't be a level. Weight in a distant band can pull a mark far out, and the centre too.", "The shares of the highest filled and the lowest empty state are means over any states that are degenerate with them. Those within 0.3 eV can differ, since a flatter band nearby can outweigh that state.", "The rest of the states lies in shells that aren't named, such as most elements' outer s, or in no orbital, as between the atoms. Most metals' empty p shells aren't projected on, so their neighbours' counts and shares take in part of that weight.", "The d shell of Gd is wide enough to take in part of the neighbours' states, so its weight in the filled states can be too high.", "These states are calculated without spin–orbit coupling, which would split Gd 4f.", "The remaining notes are on the crystal's structure and ground state.", "The gap in r²SCAN is typically 20 to 30% too narrow, by our tests.", "r²SCAN can choose the wrong magnetic order, or give one to a crystal that really has none."], "caution": "The crystal's structure or ground state is in some doubt; see the notes after the results.", "structure": {"cell": {"a": 9.137, "b": 7.047, "c": 6.748, "beta": 107.44}, "sites": [["Gd", "4e", 0.0257, 0.1246, 0.2338], ["Gd", "4e", 0.3858, 0.1464, 0.0831], ["Si", "4e", 0.2979, 0.5867, 0.039], ["O", "4e", 0.1152, 0.637, 0.9925], ["O", "4e", 0.1165, 0.1203, 0.9479], ["O", "4e", 0.2949, 0.0695, 0.356], ["O", "4e", 0.3666, 0.0427, 0.7452], ["O", "4e", 0.404, 0.7313, 0.5494]], "relaxed_in": "r²SCAN", "starting_structure": "a calculated one from the Materials Project"}, "values": {"filled_shells": {"Gd 5d": {"electrons_per_atom": 1.1, "centre_eV": -2.45, "lower_mark_eV": -4.6, "upper_mark_eV": -0.7}, "Gd 4f": {"electrons_per_atom": 7.1, "centre_eV": -2.14, "lower_mark_eV": -2.5, "upper_mark_eV": -1.5}, "Si 3p": {"electrons_per_atom": 0.9, "centre_eV": -3.86, "lower_mark_eV": -4.5, "upper_mark_eV": -1.8}, "O 2p": {"electrons_per_atom": 5.0, "centre_eV": -2.07, "lower_mark_eV": -4.6, "upper_mark_eV": -0.4}}, "shares_within_0.3_eV_of_the_valence_band_top_percent": {"O 2p": 87, "Gd 4f": 7, "Gd 5d": 3, "the rest": 2}, "shares_within_0.3_eV_of_the_conduction_band_bottom_percent": {"Gd 4f": 96, "Gd 5d": 3, "O 2p": 1, "the rest": 1}, "shares_of_the_highest_filled_state_percent": {"O 2p": 89, "Gd 4f": 6, "Gd 5d": 2, "the rest": 2}, "shares_of_the_lowest_empty_state_percent": {"Gd 4f": 88, "Gd 5d": 9, "O 2p": 1, "the rest": 1}}, "ground_state": {"method": "r²SCAN", "program": "our DFT code", "energy_above_hull_meV_per_atom": 0, "magnetic_order": "antiferromagnetic", "kind_of_order_is_decided_in_this_method": false}, "notes_on_the_results": {"notes": ["The remaining notes are on the crystal's structure and ground state.", "The magnetic order is undecided, since the lowest states are too close to rank with confidence.", "The gap depends on the order: in r²SCAN and on the same k-points, another state, with a net moment of 3.5 μB per formula unit, has a gap that is 0.08 eV narrower."]}, "run_times": {"this_property": ["Our DFT code, r²SCAN single point with density of states (32 atoms, 48 k-points, 504-point k-mesh for the density of states, spin-polarised): 9.2 min on 16 vCPUs (AMD EPYC)."]}}